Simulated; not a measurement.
{"formula": "Cs3TbEr2Se6", "space_group": "C2/m", "property": "refractive index and optical absorption", "method": {"name": "r²SCAN+rVV10 by independent particles, moved to HSE06's gap, without excitons, local fields, phonons or spin–orbit coupling", "program": "our DFT code", "known_error": "We have no test with 4f electrons held in the core, and in our tests on 54 other crystals with direct gaps over 1.2 eV, it missed the refractive index measured below the gap by 3% on average."}, "notes": ["The 4f electrons of Tb and Er are held in the core, so every transition from or to them is missing, and the real crystal can absorb light below these onsets.", "The onsets share the error of HSE06's gap. In our tests on six semiconductors with 4f electrons in the core, HSE06's gap was narrower than the measured one, mostly an edge of absorption, by 0.35 eV on average and by up to 0.6.", "Coordinates of k are in the reciprocal axes of the conventional cell.", "The remaining notes are on the crystal's structure and ground state.", "Tb and Er are calculated as trivalent, with their 4f electrons held in the core, so those moments and levels are left out. Their PAW files are pslibrary's, regenerated with an added f projector that was set by agreement with VASP.", "The gap in r²SCAN+rVV10 is usually too narrow, but the 4f levels that are left out, above all Pr's and Tb's, can really lie inside a wide gap, and make the real one narrower still."], "values": {"refractive_index_at_long_wavelengths": 2.28, "electronic_permittivity": 5.22, "refractive_index_at_589_nm": 2.42, "refractive_index_at_589_nm_by_polarisation": {"perpendicular to the ab plane": 2.36, "along b": 2.45, "along a": 2.45}, "birefringence_at_long_wavelengths": 0.066, "birefringence_at_589_nm": 0.093, "abbe_number": 11, "onset_of_direct_absorption_at_1_per_μm_eV": 3.35, "onset_above_band_gap_eV": 0.78, "onset_of_direct_absorption_at_10_per_μm_eV": 3.43, "direct_absorption_at_589_nm_per_μm": 0, "efficiency_of_an_ideal_solar_cell_0.5_μm_thick_by_direct_absorption_percent": 1.5}, "structure": {"cell": {"a": 7.247, "b": 12.552, "c": 8.652, "beta": 106.22}, "sites": [["Cs", "2a", 0, 0, 0], ["Cs", "4g", 0, 0.3343, 0], ["Tb", "2d", 0, 0.5, 0.5], ["Er", "4h", 0, 0.1667, 0.5], ["Se", "4i", 0.2252, 0, 0.6855], ["Se", "8j", 0.2304, 0.3317, 0.686]], "relaxed_in": "r²SCAN+rVV10", "starting_structure": "a calculated one from the Alexandria database"}, "ground_state": {"method": "r²SCAN+rVV10", "program": "our DFT code", "energy_above_hull_meV_per_atom": 1, "magnetic_order_without_4f_moments": "none"}, "notes_on_the_results": {"notes": ["Every transition is moved up by 0.52 eV, which makes the least direct gap 3.05 eV, as in HSE06. The band gap in HSE06 is 2.57 eV, and without phonons nothing is absorbed between the two.", "The transition across r²SCAN+rVV10's least direct gap, at a point near k = (0.51, 0.3, −0.45), is forbidden or nearly so: its Kane energy 2|p|²/m is under 0.01 eV. The first transition at that point whose mean Kane energy is 1 eV or more lies 0.39 eV higher.", "The polarisations' onsets lie close together: their spread, from where one reaches 1 per μm to where all do, is 0.01 eV.", "Up to 10 eV, the mean ε₂, smoothed by 0.1 eV, has peaks of 7.0 at 4.1 eV and 8.4 at 7.2 eV.", "Sunlight (AM1.5G) offers 5.4 mA/cm² above the band gap of 2.57 eV, of which a film 500 nm thick on a mirror, with no reflection at its front, absorbs 0.7 by direct transitions. With only the radiative loss of a perfect absorber with that gap, a film's efficiency would be 1.5%. With so indirect a gap a real film also absorbs with a phonon's help, as silicon does, and could be far more efficient."]}, "run_times": {"this_property": ["Our DFT code, HSE06 single point with band energies (12 atoms, 30 k-points, bands at 4 k-points): 6.2 min on 16 vCPUs (Intel Xeon).", "Our DFT code, r²SCAN+rVV10 single point with independent-particle optics (12 atoms, 48 k-points, 159 bands, k·p interpolation between the k-points): 2.3 min on 4 vCPUs (Intel Xeon).", "Our DFT code, r²SCAN+rVV10 single point with independent-particle optics (12 atoms, 48 k-points, 1 k-point for the optics, 43 empty bands): 51 s on 4 vCPUs (Intel Xeon).", "Together these used 1.9 vCPU-hours."]}}